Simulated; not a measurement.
{"formula": "La5Ga2Bi", "space_group": "I4/mcm", "property": "a calculation that gave no result", "of": {"calculation": "magnetocrystalline anisotropy", "settings": {"functional": "r2SCAN", "self-consistent": false}}, "method": {"name": "magnetocrystalline anisotropy, for the crystal as relaxed in r²SCAN", "program": "dft"}, "caution": "The crystal's structure or ground state is in some doubt; see the notes after the results.", "structure": {"cell": {"a": 8.647, "c": 13.629}, "sites": [["La", "4c", 0, 0, 0], ["La", "16l", 0.1534, 0.6534, 0.1412], ["Ga", "8h", 0.3522, 0.8522, 0], ["Bi", "4a", 0, 0, 0.25]], "relaxed_in": "r²SCAN", "starting_structure": "a calculated one from the Alexandria database"}, "ground_state": {"method": "r²SCAN", "program": "dft", "energy_above_hull_meV_per_atom": 3, "magnetic_order": "ferromagnetic"}, "notes_on_the_results": {"notes": ["The anisotropy is not settled, since the spins' response to spin–orbit coupling could not be solved.", "The remaining notes are on the crystal's structure and ground state.", "DFT often gives a metal weak moments that the real one lacks, so this one's may not be real."]}, "run_times": {"this_calculation": ["r²SCAN single point with force-theorem magnetic anisotropy, stopped by an error (16 atoms, 75 k-points, spin-polarised): 63 s on 16 vCPUs (AMD EPYC)."]}}